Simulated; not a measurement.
{"formula": "Tl3PbMn2Cl9", "space_group": "P-3m1", "property": "band gap", "method": {"name": "HSE06, without phonons or spin–orbit coupling, but for the values that name the coupling", "program": "dft", "known_error": "In our tests on 44 magnetic insulators of 3d metals, HSE06 missed the measured gap, mostly an edge of absorption, by 0.7 eV on average, and was usually too wide."}, "notes": ["Excitations within a partly filled d shell can absorb light far below this gap.", "That is with the moments along c, and is only an estimate, since a magnet's band edges may be other states in the two methods.", "The remaining notes are on the crystal's structure and ground state.", "r²SCAN+U+rVV10 can choose the wrong magnetic order, or give one to a crystal that really has none."], "caution": "The crystal's structure or ground state is in some doubt; see the notes after the results.", "values": {"band_gap_eV": 4.3, "gap_type": "indirect", "valence_top_at": "K", "conduction_bottom_at": "L", "least_direct_gap_eV": 4.39, "least_direct_gap_at": "L", "band_gap_with_spin_orbit_eV": 3.93, "sizes_of_the_largest_moments_within_atomic_spheres_μB": {"Mn": 4.42}}, "structure": {"cell": {"a": 7.183, "c": 9.444}, "sites": [["Tl", "1a", 0, 0, 0], ["Tl", "2d", "1/3", "2/3", 0.27], ["Pb", "1b", 0, 0, 0.5], ["Mn", "2d", "1/3", "2/3", 0.8411], ["Cl", "3e", 0.5, 0, 0], ["Cl", "6i", 0.1688, 0.8312, 0.6984]], "relaxed_in": "r²SCAN+U+rVV10 (U = 1.7 eV on Mn)", "starting_structure": "a calculated one from the Alexandria database"}, "ground_state": {"method": "r²SCAN+U+rVV10", "program": "dft", "energy_above_hull_meV_per_atom": 57, "band_gap_eV": 3.65, "band_gap_with_spin_orbit_eV": 3.28, "magnetic_order": "antiferromagnetic"}, "notes_on_the_results": {"notes": ["The gap with spin–orbit coupling is HSE06's, less the 0.37 eV that the coupling takes from the gap in r²SCAN+U+rVV10 on this structure.", "The remaining notes are on the crystal's structure and ground state.", "In rougher runs, whose k-points may differ, another magnetic order lies only 2.5 meV per Mn above the one that is given, and has a gap in r²SCAN+U+rVV10 that is about 0.5 eV narrower."]}, "run_times": {"this_property": ["HSE06 single point with band energies (15 atoms, 18 k-points, bands at 2 k-points, spin-polarised): 61 s on 16 vCPUs (Intel Xeon)."]}}